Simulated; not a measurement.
{"formula": "K2NaTlBr6", "space_group": "P2_1/c", "property": "relaxed structure and formation energy", "method": {"name": "r²SCAN+rVV10", "program": "dft"}, "notes": ["A learned potential took the relaxation's first steps, and DFT finished it. No distortion of lower symmetry was looked for, except any that an order of spins or orbitals brings, so the crystal may be unstable against one.", "The values with spin–orbit coupling rest on a further run, with no atom moved. All the others leave it out.", "The hull is built from a list of measured and predicted phases of these elements, in the same method. Most of those were relaxed by a learned potential and then loosely by DFT, which in a few left the potential's cell as it was.", "Without spin–orbit coupling, which lowers free atoms of Tl, Pb, Bi and Po, the cohesive energy is too high.", "A label such as Br1 counts that element's sites, in the structure's order.", "The formation energy is relative to bcc K, bcc Na, hcp Tl and solid Br₂.", "The gap of a halide in r²SCAN+rVV10 is typically 25 to 35% too narrow, by our tests."], "structure": {"cell": {"a": 7.364, "b": 7.954, "c": 12.967, "beta": 124.06}, "sites": [["K", "4e", 0.2152, 0.0923, 0.7508], ["Na", "2a", 0, 0, 0], ["Tl", "2d", 0.5, 0, 0.5], ["Br", "4e", 0.1371, 0.1817, 0.4473], ["Br", "4e", 0.2727, 0.6988, 0.4487], ["Br", "4e", 0.367, 0.0218, 0.256]], "relaxed_in": "r²SCAN+rVV10", "before_relaxation": {"source": "a calculated one from the Alexandria database", "space_group": "P2_1/c", "cell": {"a": 7.711, "b": 8.109, "c": 13.229, "beta": 124.34}, "sites": [["K", "4e", 0.2176, 0.0807, 0.7459], ["Na", "2a", 0, 0, 0], ["Tl", "2d", 0.5, 0, 0.5], ["Br", "4e", 0.1523, 0.1885, 0.4478], ["Br", "4e", 0.2617, 0.7083, 0.4444], ["Br", "4e", 0.3691, 0.03, 0.2566]]}}, "values": {"formation_energy_eV_per_atom": -1.402, "energy_above_hull_meV_per_atom": 0, "cohesive_energy_eV_per_atom": 2.82, "band_gap_eV": 2.0, "gap_is_direct": false, "least_direct_gap_eV": 2.06, "density_g_per_cm3": 4.14, "volume_Å3_per_atom": 31.46, "magnetic_order": "none", "formation_energy_with_spin_orbit_eV_per_atom": -1.393, "band_gap_with_spin_orbit_eV": 1.9, "least_direct_gap_with_spin_orbit_eV": 1.95, "dimensions_of_bonding": 3, "is_polar": false, "nearest_neighbours_Å": {"Tl–Br": 2.74, "Na–Br": 2.88, "K–Br": 3.25}, "neighbours": {"K": "8 Br at 3.25 to 3.71 Å [1 more Br at 4.33 Å]", "Na": "6 Br (2 at 2.88, 2 at 2.91 and 2 at 2.94 Å) [NaBr₆ octahedron]", "Tl": "6 Br (2 at 2.74, 2 at 2.77 and 2 at 2.78 Å) [TlBr₆ octahedron]", "Br1": "1 Tl at 2.77 Å, 1 Na at 2.94 Å and 3 K (1 at 3.26, 1 at 3.42 and 1 at 3.71 Å)", "Br2": "1 Tl at 2.78 Å, 1 Na at 2.91 Å and 3 K (1 at 3.30, 1 at 3.46 and 1 at 3.70 Å)", "Br3": "1 Tl at 2.74 Å, 1 Na at 2.88 Å and 2 K at 3.25 and 3.26 Å"}, "lowest_mixture_of_other_formulas": [{"formula": "KTlBr4", "space_group": "Pnna", "share_of_atoms": 0.6, "formation_energy_eV_per_atom": -1.072, "structure_is_from": "the Materials Project"}, {"formula": "KBr", "space_group": "Fm-3m", "share_of_atoms": 0.2, "formation_energy_eV_per_atom": -1.979, "structure_is_from": "the Materials Project"}, {"formula": "NaBr", "space_group": "Fm-3m", "share_of_atoms": 0.2, "formation_energy_eV_per_atom": -1.8, "structure_is_from": "the Materials Project"}], "energy_above_that_mixture_meV_per_atom": -3}, "notes_on_the_results": {"notes": ["Through its 6 Br, Na shares corners with 6 Tl. Through its 6 Br, Tl shares corners with 6 Na. That count leaves out K.", "Another structure of this formula, one from the Materials Project in space group Fm-3m, lies 67 meV per atom above the crystal.", "No moments survive from a start with parallel spins.", "The band gap is indirect, from the zone-boundary point k = (0.5, 0, 0) to Γ. The least direct gap lies at Γ. Here k is in the reciprocal axes of the conventional cell."], "on_the_method": {"known_error": "On compounds with a large volume per atom in our tests, it missed measured formation enthalpies by 0.06 eV per atom and volumes by 1.7% on average. Its competing phases and elements may have used any of our builds. Put on one zero, their energies agreed within 0.13 meV per atom in nine of ten, but about one magnetic run in fifty ended in another state."}}, "run_times": {"relaxation_and_ground_state": ["The learned potential PET-MAD, first guess at the structure, which DFT may not use (20 atoms): 10 s on 4 vCPUs (Intel Xeon).", "r²SCAN+rVV10 single point, 2 runs (20 atoms): 6 s (18 k-points, spin-polarised) and 11 s (72 k-points) on 16 vCPUs (Intel Xeon).", "r²SCAN+rVV10 single point (20 atoms, 12 k-points): 14 s on 4 vCPUs (Intel Xeon).", "r²SCAN+rVV10 relaxation (20 atoms, 18 k-points, 5 steps): 9 s on 16 vCPUs (Intel Xeon).", "r²SCAN+rVV10 single point with band energies, 2 runs (20 atoms, 18 k-points): 10 s (bands at 34 k-points) and 14 s (bands at 69 k-points) on 16 vCPUs.", "r²SCAN+rVV10+SOC single point with band energies (20 atoms, 12 k-points, bands at 13 k-points): 38 s on 16 vCPUs (Intel Xeon).", "Together these used 25 vCPU-minutes."]}}